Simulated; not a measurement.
{"formula": "CsFeP2O7", "space_group": "P2_1/c", "property": "dielectric response", "method": {"name": "r²SCAN+U (U = 2.5 eV on Fe) finite displacements for the vibrations and the Born charges, by forces and Berry phases, and HSE06 perturbation theory for the electronic permittivity, at 0 K, in its magnetic order", "program": "dft", "known_error": "In our tests of this method on magnetic insulators in which HSE06 gave a value, most of them with a U, the electronic permittivity was typically 5% from the measured one (12 crystals, whose mean errors reached 10%), and the static one typically 7% (15, many measured at room temperature, whose mean errors reached 21%)."}, "notes": ["Perturbation theory here doesn't take r²SCAN with spin, so the electronic permittivity is HSE06's, on the same structure.", "The indices and the reflectance, at normal incidence, hold well below the gap and above the vibrations, and the polarisability is by Clausius and Mossotti's relation. A single permittivity is a mean over directions, and the single index and the reflectance follow from the mean electronic permittivity. The principal indices are listed lowest first, and the birefringence is their spread.", "Tensors have x along a and y in the plane of a and b, and a Born tensor is that of the atom at its site's listed position, with a row for each direction of the field. An element's sites are numbered in the structure's order.", "The listed frequencies are harmonic, at Γ and transverse, with each degenerate set given once. Stability away from Γ wasn't calculated.", "The remaining notes are on the crystal's structure and ground state.", "In our tests on oxides, the gap in r²SCAN with a U missed measured ones by 0.5 eV on average, and was about as often too wide as too narrow.", "r²SCAN+U can choose the wrong magnetic order, or give one to a crystal that really has none."], "structure": {"cell": {"a": 7.712, "b": 9.997, "c": 8.43, "beta": 104.81}, "sites": [["Cs", "4e", 0.1961, 0.2049, 0.0389], ["Fe", "4e", 0.2402, 0.6008, 0.2585], ["P", "4e", 0.1317, 0.5925, 0.8341], ["P", "4e", 0.4234, 0.6258, 0.6815], ["O", "4e", 0.0117, 0.5005, 0.2651], ["O", "4e", 0.0941, 0.7349, 0.77], ["O", "4e", 0.1584, 0.5805, 0.0164], ["O", "4e", 0.3178, 0.5465, 0.7963], ["O", "4e", 0.3183, 0.6007, 0.5068], ["O", "4e", 0.3893, 0.0665, 0.7732], ["O", "4e", 0.433, 0.7273, 0.2322]], "relaxed_in": "r²SCAN+U (U = 2.5 eV on Fe)", "starting_structure": "a measured one from the Crystallography Open Database"}, "values": {"static_permittivity": 8.16, "electronic_permittivity": 2.94, "ionic_permittivity": 5.22, "refractive_index": 1.71, "principal_refractive_indices": [1.698, 1.72, 1.723], "birefringence": 0.024, "reflectance_below_the_gap": 0.069, "electronic_polarisability_Å3_per_formula_unit": 14.7, "static_permittivity_tensor": [[7.79, 0, -0.66], [0, 8.56, 0], [-0.66, 0, 8.11]], "electronic_permittivity_tensor": [[2.89, 0, 0.02], [0, 2.97, 0], [0.02, 0, 2.95]], "born_charges_e": [{"site": "Cs", "mean": 1.38, "tensor": [[1.42, -0.03, 0.13], [-0.03, 1.35, 0.09], [0.14, 0.11, 1.37]]}, {"site": "Fe", "mean": 4.11, "tensor": [[3.74, -0.25, 0.06], [0.31, 4.27, -0.08], [0.13, 0.06, 4.31]]}, {"site": "P1", "mean": 3.95, "tensor": [[3.69, 0.75, 0.17], [0.43, 3.92, 0.15], [-0.69, -0.07, 4.24]]}, {"site": "P2", "mean": 3.96, "tensor": [[4.14, -0.47, -0.31], [-0.75, 3.75, 0.21], [0.29, 0.27, 3.99]]}, {"site": "O1", "mean": -1.97, "tensor": [[-2.32, -1.02, -0.51], [-1.1, -2.06, -0.46], [-0.27, -0.28, -1.54]]}, {"site": "O2", "mean": -1.89, "tensor": [[-1.46, -0.55, 0.03], [-0.34, -2.79, 0.39], [0.09, 0.45, -1.42]]}, {"site": "O3", "mean": -1.92, "tensor": [[-1.05, -0.1, 0.01], [-0.09, -1.17, -0.02], [0.18, 0.03, -3.55]]}, {"site": "O4", "mean": -1.86, "tensor": [[-2.71, -0.18, 0.81], [-0.07, -1.31, 0.11], [1.01, 0.14, -1.55]]}, {"site": "O5", "mean": -1.9, "tensor": [[-1.17, 0.04, -0.13], [0.03, -1.22, -0.16], [-0.46, -0.25, -3.32]]}, {"site": "O6", "mean": -2.0, "tensor": [[-2.6, -1.09, -0.34], [-1.15, -2.11, -0.19], [-0.4, -0.14, -1.28]]}, {"site": "O7", "mean": -1.85, "tensor": [[-1.68, -0.66, 0.08], [-0.67, -2.61, 0.51], [-0.03, 0.48, -1.26]]}], "infrared_active_frequencies_cm-1": [49, 53, 75, 78, 85, 97, 104, 107, 128, 154, 162, 167, 183, 189, 194, 216, 222, 222, 234, 245, 256, 264, 269, 272, 274, 305, 309, 312, 317, 331, 348, 370, 392, 412, 420, 463, 469, 477, 479, 526, 534, 563, 564, 575, 577, 615, 619, 741, 755, 893, 899, 1014, 1018, 1051, 1051, 1056, 1071, 1076, 1096, 1127, 1128, 1219, 1235], "permittivity_that_each_adds": [0.18, 0.14, 0.32, 0.28, 0.02, 0.01, 0.03, 0.2, 0.0, 0.0, 0.02, 0.02, 0.0, 0.15, 0.04, 0.07, 0.02, 0.18, 0.14, 0.47, 0.0, 0.61, 0.29, 0.03, 0.26, 0.22, 0.01, 0.11, 0.0, 0.19, 0.01, 0.13, 0.0, 0.03, 0.01, 0.01, 0.0, 0.0, 0.04, 0.19, 0.0, 0.01, 0.03, 0.02, 0.0, 0.01, 0.0, 0.02, 0.0, 0.16, 0.0, 0.0, 0.0, 0.09, 0.01, 0.04, 0.06, 0.08, 0.03, 0.19, 0.0, 0.01, 0.0], "other_optical_frequencies_cm-1": [43, 44, 57, 61, 70, 75, 80, 95, 100, 109, 117, 127, 139, 148, 162, 166, 177, 194, 200, 208, 215, 226, 234, 260, 262, 263, 283, 290, 312, 318, 343, 351, 353, 356, 385, 393, 418, 419, 462, 466, 496, 504, 529, 533, 556, 565, 579, 584, 617, 620, 748, 753, 893, 900, 1018, 1018, 1051, 1058, 1063, 1072, 1084, 1094, 1112, 1131, 1138, 1214], "highest_polar_longitudinal_frequency_cm-1": 1252}, "ground_state": {"method": "r²SCAN+U", "program": "dft", "energy_above_hull_meV_per_atom": 0, "magnetic_order": "antiferromagnetic"}, "notes_on_the_results": {"notes": ["Of the 5.22 that the ions add to the mean permittivity, 0.61 comes from the vibration at 264 cm⁻¹ (kinetic energy 49% O and 49% Fe) and 0.47 from that at 245 cm⁻¹ (47% O and 47% Fe). The lowest vibration that adds 0.1 or more is at 49 cm⁻¹ (87% Cs), and adds 0.18. The polar vibrations' mean frequency, weighted by what each adds and taken over inverse squares, is 132 cm⁻¹.", "The lowest optical vibration's kinetic energy is 98% Cs, and the highest one's 63% O and 37% P.", "The structure's symmetry forbids piezoelectricity.", "For comparison, the crystal was relaxed again and calculated wholly in PBEsol, with a U of 3.5 eV on Fe. Its volume there is 0.3% smaller. Its gap on the k-mesh is then 2.22 eV. That gives a mean electronic permittivity of 3.46 and a static one of 9.44, with the lowest vibration at 42 cm⁻¹. That relaxation, and any run in PBEsol with phonons or Berry phases, count in this record's times, but not in its values."]}, "run_times": {"this_property": ["r²SCAN+U finite-difference Γ-point phonons with their ground state (44 atoms, 24 k-points, spin-polarised): 54 min on 16 vCPUs (Intel Xeon).", "r²SCAN+U single point with Berry-phase polarisation, 67 runs (44 atoms, 48 k-points, spin-polarised): 43 s to 2.5 min each on 16 vCPUs, summing to 1.7 h.", "HSE06 single point (44 atoms, 8 k-points, spin-polarised): 2.6 min on 16 vCPUs (Intel Xeon).", "HSE06 DFPT permittivity and Born charges with their ground state (44 atoms, 8 k-points, further k-points of its own for the field's response, spin-polarised): 20 min on 32 vCPUs (Intel Xeon).", "PBEsol+U single point, 2 runs (44 atoms, spin-polarised): 27 s (16 k-points) and 37 s (72 k-points) on 16 vCPUs.", "PBEsol+U relaxation (44 atoms, 16 k-points, spin-polarised, 6 steps): 26 s on 16 vCPUs (AMD EPYC).", "PBEsol+U single point with band energies, 3 runs (44 atoms, 72 k-points, spin-polarised): from 1.8 min (bands at 17 k-points) to 4.6 min (bands at 70 k-points) on 16 vCPUs (Intel Xeon), summing to 9.3 min.", "PBEsol+U DFPT Γ-point phonons, permittivity and Born charges with their ground state (44 atoms, 24 k-points, further k-points of its own for the field's response, spin-polarised): 18 min on 16 vCPUs (Intel Xeon).", "Together these used 60 vCPU-hours."]}}